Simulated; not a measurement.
{"formula": "Ca2MgRuO6", "space_group": "C2/m", "property": "magnetic moments under pressure", "method": {"name": "r²SCAN, from cells of slightly less and more volume with the shape and atoms relaxed, at 0 K", "program": "dft", "known_error": "In our tests of r²SCAN on three strongly magnetic metals, the net moment's fall with pressure was within 12% of the measured one in two of them, but three times too small in YFe₂, and in 29 crystals whose d ln m/d ln V was 1 or more, another meta-GGA found no magnetic order in half, and typically differed by a factor of two in the rest."}, "notes": ["The remaining notes are on the crystal's structure and ground state.", "Without a U, r²SCAN can turn an insulating oxide or halide with moments into a metal.", "r²SCAN can give a metal moments that are too large, or that the real one lacks, and can choose the wrong order."], "caution": "The crystal's structure or ground state is in some doubt; see the notes after the results.", "structure": {"cell": {"a": 9.355, "b": 5.443, "c": 5.477, "beta": 125.27}, "sites": [["Ca", "4i", 0.2494, 0, 0.7339], ["Mg", "2a", 0, 0, 0], ["Ru", "2d", 0, 0.5, 0.5], ["O", "4i", 0.2604, 0, 0.1675], ["O", "8j", 0.0511, 0.2552, 0.3108]], "relaxed_in": "r²SCAN", "starting_structure": "a calculated one from the Alexandria database"}, "values": {"log_moment_slope_with_log_volume": 0.07, "hydrostatic_bulk_modulus_GPa": 145}, "ground_state": {"method": "r²SCAN", "program": "dft", "energy_above_hull_meV_per_atom": 19, "magnetic_order": "ferromagnetic"}, "notes_on_the_results": {"notes": ["With 2% less and more volume (steps of 0.02 in ln V), and the shape and atoms relaxed, in the same magnetic order, the pressure changes by +3.04 and −2.77 GPa, which is a bulk modulus of 145 GPa. Each 1% of volume changes a by 0.32%, b by 0.38% and c by 0.24%, and the angles too.", "The integral of the spin density's size, which is 0.21 μB per atom, changes by −0.14% when squeezed and by +0.14% when stretched, so d ln m/d ln V is 0.07. The net moment doesn't change.", "The remaining notes are on the crystal's structure and ground state.", "The crystal lies 19 meV per atom above another structure of this formula, one from Alexandria in space group P2_1/c.", "The ground state leaves out spin–orbit coupling, which is strong on Ru, and can change or remove the moments, and with them the order and any gap."]}, "run_times": {"this_property": ["r²SCAN relaxation in a fixed cell, 7 runs (10 atoms, 9×9×9 k-mesh, spin-polarised): from 22 s (3 steps) to 31 s (4 steps) on 16 vCPUs (AMD EPYC), summing to 3.2 min."]}}